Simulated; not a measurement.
{"formula": "Ag2CdGeTeSe3", "space_group": "Cm", "property": "point defect", "of": {"defect": "Co on Ge's site"}, "method": {"name": "DD-RSH-CAM supercell at one k-point, with the atoms held where r²SCAN+rVV10 left them after a search in PBEsol, and corrected for its size", "program": "VASP 6.6.1, with our DFT code for the band gap and the permittivities, and pydefect 0.10.1 for the correction", "known_error": "Only four levels of V to Ni in semiconductors were checked, which were 0.5 eV from measured ones on average and up to 1.2."}, "notes": ["Those differ slightly, which adds to the error of any difference between the runs, and can by itself fail a check.", "Where Co has a partly filled d or f shell, its levels are less sure, since its structures and spins come from semilocal functionals, and a hybrid too can misplace such a shell.", "Only the nearest neighbours are listed, so longer bonds may be left out.", "The remaining notes are on the crystal's structure and ground state.", "r²SCAN+rVV10 puts Cu's and Ag's filled d levels too high, so such a compound's gap is typically 0.6 to 1.1 eV too narrow, and can close."], "caution": "Some of these results are doubtful; see the notes after them.", "values": {"host_band_gap_eV": 0.92, "stable_charges": [0, -1, -2], "transition_levels": [{"charges": "0/-1", "above_valence_band_eV": null, "below_conduction_band_eV": null}, {"charges": "-1/-2", "above_valence_band_eV": 0.55, "below_conduction_band_eV": 0.37}]}, "structure": {"cell": {"a": 8.529, "b": 8.358, "c": 7.38, "beta": 124.12}, "sites": [["Ag", "4b", 0, 0.2287, 0], ["Cd", "2a", 0.4705, 0, 0.4801], ["Ge", "2a", 0.9653, 0, 0.4816], ["Te", "2a", 0.3313, 0, 0.7476], ["Se", "2a", 0.8499, 0, 0.7087], ["Se", "4b", 0.3644, 0.2721, 0.2451]], "relaxed_in": "r²SCAN+rVV10", "starting_structure": "a calculated one from the Open Quantum Materials Database"}, "ground_state": {"method": "r²SCAN+rVV10", "program": "our DFT code", "energy_above_hull_meV_per_atom": 40, "magnetic_order": "none"}, "notes_on_the_results": {"notes": ["Charges from +1 to −3 were calculated, in a supercell of 48 atoms whose images lie 11.2 Å apart. There, at one mean-value k-point, away from Γ, VASP relaxed 27 defect structures with PBEsol, and then, with r²SCAN+rVV10, the best at each charge that the defect held. A relaxation stops, often at its first step in the second functional, once it is predicted to gain under 4 meV more in the first or 8 meV in the second, and that gain is counted. One that runs out of steps may have up to 50 meV left. The size correction (after Kumagai and Oba) uses a static permittivity of 10.6 to 11.8 by axis, from our DFT code's perturbation theory with r²SCAN. That functional gives this crystal a direct gap of only 0.20 eV, so the permittivity is a rough one, from a coarse k-mesh that avoids the points of high symmetry.", "VASP then ran DD-RSH-CAM on four of the defect's structures and on the perfect cell, with the atoms held. Those are the states that were stable in r²SCAN or might become so, with any other spin that lay lowest in PBEsol but that neither of the two could hold, and the hybrid hasn't tested any other charge. The valence-band top is the perfect cell's highest level, moved by r²SCAN's step from its k-point to the true top, and the gap of 0.9 eV is DD-RSH-CAM's by our DFT code. These values leave out spin–orbit coupling, which narrows the ground state's gap by 0.05 eV. DD-RSH-CAM's share of exact exchange falls from 100% at short range to 10% at long range, which is the inverse of the crystal's electronic permittivity, and is half way between at 0.4 Å.", "A carrier is widely spread in the hybrid. In so small a cell its exchange with itself and the size correction then make its level too deep, so that isn't settled. In our tests such acceptors came out 0.15 to 0.35 eV deeper than measured.", "As the Fermi level rises through the gap, the defect's charge goes from 0 to −1, then −2. (0/−1) isn't settled, and came out 0.23 eV above the valence-band top and 0.69 eV below the conduction-band bottom. (−1/−2) lies 0.55 eV above the valence-band top and 0.37 eV below the conduction-band bottom. No positive state was found to be stable in the gap.", "Counting from the valence-band top, the study from r²SCAN+rVV10's energies, in HSE06's gap of 0.7 eV, has (0/−1) at 0.42 eV. That puts (0/−1) 0.28 eV below HSE06's conduction-band bottom. Not all of that study's levels are settled.", "At a charge of −1, with four unpaired electrons and 75% of the atoms' spin on one Co, it has 3 Se at 2.32 to 2.36 Å and 1 Te at 2.55 Å, where Ge had 3 Se at 2.39 Å and 1 Te at 2.59 Å. At a charge of −2, with three unpaired electrons and 97% of the atoms' spin on one Co, it has 3 Se at 2.36 Å and 1 Te at 2.59 Å, where Ge had 3 Se at 2.39 Å and 1 Te at 2.59 Å. At a charge of 0, with three unpaired electrons and 64% of the atoms' spin on one Co, it has 3 Se at 2.31 to 2.34 Å and 1 Te at 2.54 Å, where Ge had 3 Se at 2.39 Å and 1 Te at 2.59 Å.", "In DD-RSH-CAM some of the charge is in a band at a charge of +1, so that state is left out.", "At a charge of 0, DD-RSH-CAM leaves a force of 2.1 eV/Å, net of any in the perfect cell, on an atom, so that state might gain up to some tenths of an eV by relaxing. At a charge of 0 a carrier has a wide orbital, which in so small a cell gains up to 0.17 eV too much by exchange with itself, so it may be bound that much less."]}, "run_times": {"this_property": ["Our DFT code, r²SCAN DFPT permittivity and Born charges with their ground state (8 atoms, 180 k-points, further k-points of its own for the field's response): 2.2 min on 16 vCPUs (AMD EPYC).", "Our DFT code, RPA@r²SCAN dielectric matrix at one q-point with its ground state (8 atoms, 3 k-points, 908 empty bands, 150 eV screening cutoff): 26 s on 16 vCPUs (AMD EPYC).", "Our DFT code, DD-RSH-CAM single point, 2 runs (8 atoms, 75 k-points): 3.1 to 3.2 min each on 16 vCPUs (AMD EPYC).", "Our DFT code, DD-RSH-CAM's screened stand-in single point with band energies, 2 runs (8 atoms, 75 k-points): 2.5 min (bands at 1 k-point) and 3.1 min (bands at 5 k-points) on 16 vCPUs (AMD EPYC).", "Our DFT code, r²SCAN single point, 2 runs (8 atoms): 15 s (45 k-points) and 33 s (180 k-points) on 4 vCPUs (Intel Xeon).", "Our DFT code, r²SCAN single point with band energies (8 atoms, 96 k-points, bands at 194 k-points): 19 s on 16 vCPUs (AMD EPYC).", "Our DFT code, r²SCAN single point with band energies, 3 runs (8 atoms): from 17 s (96 k-points, bands at 5 k-points) to 20 s (100 k-points, bands at 4 k-points) on 4 vCPUs, summing to 56 s.", "Our DFT code, HSE06 single point with band energies, 2 runs (8 atoms, 75 k-points): 2.3 min (bands at 1 k-point) and 3.0 min (bands at 5 k-points) on 16 vCPUs (AMD EPYC).", "Our DFT code, HSE06 single point (8 atoms, 75 k-points): 2.0 min on 16 vCPUs (AMD EPYC).", "Our DFT code, r²SCAN DFPT permittivity and Born charges with their ground state (8 atoms, 36 k-points): 2.0 min on 16 vCPUs (AMD EPYC).", "Our DFT code, r²SCAN DFPT Γ-point phonons with their ground state (8 atoms, 36 k-points): 11 min on 16 vCPUs (AMD EPYC).", "pydefect, finite-size charge corrections, 31 runs: 2 to 3 s each on 4 vCPUs (AMD EPYC), summing to 76 s.", "Its runs, timed or not, include those on the perfect crystal, and the semilocal search for the defect's structures."]}}